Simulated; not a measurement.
{"formula": "La8Rh3IrAu4", "space_group": "R-3m", "property": "Mössbauer parameters", "of": {"nucleus": "193Ir"}, "method": {"name": "r²SCAN", "program": "dft", "known_error": "These runs use's own PAW data, which differ from the ground state's."}, "notes": ["Spin–orbit coupling is left out, which can move the gradients at and beside Ir and Au. In our tests it moved some heavy elements' by next to nothing, and Bi's in Bi₂Se₃ by over half."], "structure": {"cell": {"a": 8.424, "c": 21.677}, "sites": [["La", "6c", 0, 0, 0.2397], ["La", "18h", 0.1661, 0.8339, 0.573], ["Rh", "9d", 0.5, 0, 0.5], ["Ir", "3b", 0, 0, 0.5], ["Au", "3a", 0, 0, 0], ["Au", "9e", 0.5, 0, 0]], "relaxed_in": "r²SCAN", "starting_structure": "a calculated one from the Alexandria database"}, "values": {"sites": {"Ir": {"isomer_shift_mm_per_s": 3.72, "quadrupole_splitting_mm_per_s": -0.76, "Vzz_1e21_V_per_m2": -4.93, "asymmetry": 0, "Vzz_axis": "along c"}}}, "ground_state": {"method": "r²SCAN", "program": "dft", "energy_above_hull_meV_per_atom": 39, "magnetic_order": "none"}, "notes_on_the_results": {"notes": ["The parameters are for atoms at rest. Velocities are for the γ ray of 73 keV. The splitting has the sign of eQVzz, for the ground level's tabulated quadrupole moment Q of +751 mb (Stone, IAEA, INDC(NDS)-0833, 2021).", "At Ir, a coarser mesh of k-points changes the quadrupole splitting by 0.06 mm/s.", "By Löwdin's projections in the DFT code, Ir's d orbitals hold 8.17 electrons, and dxy + dx²−y² − (dxz + dyz)/2 − dz² is −0.03, with z along the axis of Vzz. These counts move charge from anions to cations, so they compare only between sites with like neighbours, and to about 0.03 electron. A positive imbalance makes Vzz more positive, but uneven p orbitals, which aren't counted, often outweigh it.", "The isomer shift is against Ir metal, from the density at the nucleus by a straight line that is fitted to the measured shifts of 7 sites. So few sites make the known error itself unsure, and five of them are complex ions, which we calculated in salts of our own choice."]}, "run_times": {"this_property": ["r²SCAN single point with electric field gradients (16 atoms, 432 k-points): 1.9 min on 4 vCPUs (Intel Xeon).", "r²SCAN single point with electric field gradients on a coarser k-mesh as a check (16 atoms, 6×6×6 k-mesh): 2.5 min on 4 vCPUs (Intel Xeon).", "r²SCAN single point (16 atoms, 8×8×8 k-mesh): 72 s on 16 vCPUs (Intel Xeon).", "Together these used 37 vCPU-minutes."]}}